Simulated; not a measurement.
{"formula": "AgIrCl2F4", "space_group": "C2/m", "property": "Mössbauer parameters", "of": {"nucleus": "193Ir"}, "method": {"name": "r²SCAN", "program": "dft", "known_error": "These runs use the DFT code's usual PAW data, as the ground state did."}, "notes": ["The hyperfine field rests on the calculated magnetic order, leaves out its orbital and dipolar parts, which can be as large, and isn't given as a value. It has hardly been tested at this nucleus, and may be several times off.", "Spin–orbit coupling is left out, which can move the gradients at and beside Ir. In our tests it moved some heavy elements' by next to nothing, and Bi's in Bi₂Se₃ by over half.", "The gradients are those of the magnetic state, whose order, uneven filling of the orbitals or slight distortion can give a site a gradient or an asymmetry that the structure's symmetry forbids.", "The gradient at Ir depends on how its open d shell is filled, which spin–orbit coupling, left out here, can change. In our tests on four salts of Fe with nearly degenerate d orbitals, the splittings were mostly 1.6 to 3 times too large.", "The remaining notes are on the crystal's structure and ground state.", "Without a U, r²SCAN can turn an insulating oxide or halide with moments into a metal.", "The magnetic orders were compared without spin–orbit coupling, which is strong on Ir, and can change which is lowest.", "r²SCAN can give a metal moments that are too large, or that the real one lacks, and can choose the wrong order."], "caution": "The crystal's structure or ground state is in some doubt; see the notes after the results.", "structure": {"cell": {"a": 9.154, "b": 6.703, "c": 5.058, "beta": 118.6}, "sites": [["Ag", "2a", 0, 0, 0], ["Ir", "2d", 0, 0.5, 0.5], ["Cl", "4i", 0.2519, 0, 0.5087], ["F", "8j", 0.0809, 0.2966, 0.7997]], "relaxed_in": "r²SCAN", "starting_structure": "a calculated one, made by putting other elements into a structure from the Materials Project or the Crystallography Open Database and relaxing it with the learned potential PET-OMat"}, "values": {"sites": {"Ir": {"isomer_shift_mm_per_s": -0.64, "quadrupole_splitting_mm_per_s": -3.77, "Vzz_1e21_V_per_m2": -23.5, "asymmetry": 0.48, "Vzz_axis": "along a", "contact_hyperfine_field_T": null}}}, "ground_state": {"method": "r²SCAN", "program": "dft", "energy_above_hull_meV_per_atom": 0, "magnetic_order": "ferromagnetic", "kind_of_order_is_decided_in_this_method": false}, "notes_on_the_results": {"notes": ["The parameters are for atoms at rest. Velocities are for the γ ray of 73 keV. The splitting has the sign of eQVzz, for the ground level's tabulated quadrupole moment Q of +751 mb (Stone, IAEA, INDC(NDS)-0833, 2021).", "At Ir the calculation gives a contact hyperfine field of −62.5 T, counted as positive along the crystal's net spin moment.", "By Löwdin's projections in the DFT code, Ir's d orbitals hold 6.74 electrons, and dxy + dx²−y² − (dxz + dyz)/2 − dz² is −0.60, with z along the axis of Vzz. These counts move charge from anions to cations, so they compare only between sites with like neighbours, and to about 0.03 electron. A positive imbalance makes Vzz more positive, but uneven p orbitals, which aren't counted, often outweigh it.", "The isomer shift is against Ir metal, from the density at the nucleus by a straight line that is fitted to the measured shifts of 7 sites. So few sites make the known error itself unsure, and five of them are complex ions, which we calculated in salts of our own choice.", "The remaining notes are on the crystal's structure and ground state.", "The crystal's relaxation began in space group P-1 with 8 atoms in the primitive cell, and ended within 0.03 Å of the higher symmetry of space group C2/m.", "The magnetic order is undecided, since the lowest states are too close to rank with confidence."]}, "run_times": {"this_property": ["r²SCAN single point with electric field gradients (8 atoms, 3,024 k-points, spin-polarised): 3.6 min on 16 vCPUs (Intel Xeon).", "r²SCAN single point with electric field gradients on a coarser k-mesh as a check (8 atoms, 1,573 k-points, spin-polarised): 72 s on 16 vCPUs (Intel Xeon).", "r²SCAN single point (8 atoms, 768 k-points, spin-polarised): 46 s on 16 vCPUs (AMD EPYC).", "Together these used 89 vCPU-minutes."]}}